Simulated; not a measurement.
{"formula": "Cu2Mg3(AsO4)3", "space_group": "C2/c", "property": "refractive index and optical absorption", "method": {"name": "r²SCAN by independent particles, moved to HSE06's gap, without excitons, local fields, phonons or spin–orbit coupling", "program": "dft", "known_error": "We have no test on magnets, and in our tests on 54 other crystals with direct gaps over 1.2 eV, it missed the refractive index measured below the gap by 3% on average."}, "notes": ["The onsets share the error of HSE06's gap. In our tests on nine magnetic oxides of copper, HSE06's gap was always wider than the measured one, by 1.4 eV on average.", "The remaining notes are on the crystal's structure and ground state.", "r²SCAN can choose the wrong magnetic order, or give one to a crystal that really has none."], "caution": "Some of these results are doubtful; see the notes after them.", "structure": {"cell": {"a": 11.907, "b": 12.88, "c": 6.711, "beta": 112.84}, "sites": [["Cu", "4a", 0, 0, 0], ["Cu", "4e", 0, 0.4977, 0.25], ["Mg", "4e", 0, 0.7419, 0.25], ["Mg", "8f", 0.2126, 0.1573, 0.6192], ["As", "4e", 0, 0.2889, 0.25], ["As", "8f", 0.2321, 0.1177, 0.1228], ["O", "8f", 0.0363, 0.2197, 0.4782], ["O", "8f", 0.1075, 0.3819, 0.2668], ["O", "8f", 0.1155, 0.3911, 0.8158], ["O", "8f", 0.162, 0.1728, 0.8787], ["O", "8f", 0.1695, 0.0022, 0.6109], ["O", "8f", 0.2151, 0.1891, 0.3188]], "relaxed_in": "r²SCAN", "starting_structure": "a calculated one from the Materials Project"}, "values": {"refractive_index_at_long_wavelengths": 1.75, "electronic_permittivity": 3.06, "refractive_index_at_589_nm": 1.78, "refractive_index_at_589_nm_by_polarisation": {"at 7° from c": 1.74, "nearly perpendicular to the bc plane": 1.77, "along b": 1.81}, "birefringence_at_long_wavelengths": 0.06, "birefringence_at_589_nm": 0.07, "abbe_number": null, "onset_of_direct_absorption_at_1_per_μm_eV": 3.06, "onset_above_band_gap_eV": 0.56, "onset_of_direct_absorption_at_10_per_μm_eV": 5.47, "direct_absorption_at_589_nm_per_μm": 0, "efficiency_of_an_ideal_solar_cell_0.5_μm_thick_by_direct_absorption_percent": 2.8}, "ground_state": {"method": "r²SCAN", "program": "dft", "energy_above_hull_meV_per_atom": 0, "magnetic_order": "antiferromagnetic", "kind_of_order_is_decided_in_this_method": false}, "notes_on_the_results": {"notes": ["Every transition is moved up by 2.04 eV, which makes the least direct gap 2.51 eV, as in HSE06. That is also its band gap, to within 0.02 eV.", "The transition across r²SCAN's least direct gap, at Γ, is forbidden or nearly so: its Kane energy 2|p|²/m is under 0.01 eV. No transition at that point up to 3.0 eV higher has a mean Kane energy of 1 eV.", "Direct absorption that is under 1 per μm, but can still matter in a thick piece, begins at the least direct gap of 2.51 eV.", "Some polarisation reaches 1 per μm at 3.03 eV, but from 3.47 to 4.46 eV none does, and only at 4.83 eV do they all. The first polarisation lies along b and the last at 31° from c, 90° apart. In between, the strongest absorption falls back to 0.00 per μm, at 3.94 eV.", "Up to 10 eV, the mean ε₂, smoothed by 0.1 eV, has peaks of 0.12 at 3.1 eV, 1.5 at 6.6 eV, 2.2 at 8.5 eV and 2.7 at 9.2 eV.", "The mean index rises by 0.0236 from 656 to 486 nm, for an Abbe number of 32.8, which doesn't count, since the crystal absorbs at or near those wavelengths.", "Sunlight (AM1.5G) offers 6.2 mA/cm² above the band gap of 2.50 eV, of which a film 500 nm thick on a mirror, with no reflection at its front, absorbs 1.4. With only the radiative loss of a perfect absorber with that gap, a film's efficiency would be 2.8%. That is as uncertain as the absorption near the edge.", "The shift exceeds the gap that it corrects, so the strength of the absorption near the edge is uncertain. Where that absorption is strong, the index is uncertain too, even at long wavelengths. In a magnet one shift for all transitions is crude, and those within an ion's own shell, which colour many such crystals, are missing.", "A weaker band lies below the main absorption, and the onset at 1 per μm may be either's.", "The remaining notes are on the crystal's structure and ground state.", "The magnetic order is undecided, since the lowest states are too close to rank with confidence.", "Without a U, the gap in r²SCAN of a compound with moments on an open d shell can be several times too narrow."]}, "run_times": {"this_property": ["HSE06 single point with band energies (40 atoms, 18 k-points, bands at 7 k-points, spin-polarised): 1.8 min on 32 vCPUs (AMD EPYC).", "r²SCAN single point with independent-particle optics (40 atoms, 90 k-points, 293 bands, k·p interpolation between the k-points, spin-polarised): 4.2 min on 16 vCPUs (AMD EPYC).", "r²SCAN single point with independent-particle optics (40 atoms, 90 k-points, 1 k-point for the optics, 45 empty bands, spin-polarised): 3.0 min on 16 vCPUs (AMD EPYC).", "Together these used 2.9 vCPU-hours."]}}